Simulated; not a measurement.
{"material": "amorphous SiO₂/largely crystalline HfO₂ with an oxide layer of 50% B and 50% Bi", "family": "dipole layers between amorphous silica and largely crystalline hafnia", "design": {"dopant": "Bi", "codopant": "B", "share": 50}, "added_cations_1e14_per_cm2": {"B": 3.63, "Bi": 3.63}, "method": "Learned potentials made this structure. NEP89 quenched the two films, and PET-MAD relaxed them, and then, with every mass set to 25 u, melted the middle of the stack at 5000 K, held it at 3200 K for 4.5 ps, cooled it to 1400 K in 9 ps and then to 100 K, and relaxed it. r²SCAN at 500 eV (PAW, Γ point, dipole correction) then relaxed it for up to 12 steps, towards 0.12 eV/Å. Atoms tagged 0 stayed where the potentials put them, and those tagged 2 moved as one body. The undoped stacks' and crystalline oxides' values were calculated beforehand in the DFT code, with the same PAW files. A threshold shift is the vacuum step of a blank, which is the same stack with a layer of HfO₂, less this stack's.", "check_against_measurements": "This method missed its check: for six elements, differences between mean shifts were 0.32 V off, where 0.25 was allowed and predicting no change gives 0.44. That supports a large change's direction, and not its size. The other quantities are unchecked. No measured shift was compared for B. No measured shift was compared for Bi.", "limits": "There is no silicon channel, gate metal or fixed charge, and the layer was put at the interface by hand. The potentials have no explicit long-range electrostatics. PET-MAD's energies favour large dipoles more than r²SCAN's do, so it probably exaggerates differences between layers. The slab's free faces can set its gap. The melt's height is fixed by an assumed volume for each oxide, which the added thickness mostly repeats.", "note": "This is one small glass. Its step scatters from glass to glass by 0.6 to 1.2 V, depending on the layer, so only the mean of many is a prediction. A state's shares are as the DFT code divides it among the atoms, and another division would give other shares.", "zero_of_the_shifts": "The blank only adds HfO₂ to HfO₂, which should shift nothing, yet its vacuum step lies 0.26 ± 0.05 V from that of the stack with no layer, for an unknown cause. So the zero of these shifts is unsure by about that much, and those from the blank were mostly more negative than the measured ones.", "threshold_shift_of_all_cells_V": {"mean": -0.601, "standard_error": 0.066, "cells": 128, "mean_from_the_stack_with_no_layer": -0.336}, "r2SCAN": {"vacuum_step_hafnia_less_silica_eV": -1.31, "slab_gap_eV": 3.802, "highest_filled_state_shares": {"O": 0.94, "Si": 0.0, "Hf": 0.05, "Bi": 0.0, "B": 0.0}, "lowest_empty_state_shares": {"O": 0.44, "Si": 0.01, "Hf": 0.06, "Bi": 0.49, "B": 0.01}, "threshold_shift_V": -0.25, "largest_force_left_eV_per_angstrom": 0.064, "dopants": {"B": {"effective_coordination_number": 2.98, "oxygen_bond_angstrom": 1.376, "share_of_its_oxygens_on_Si": 0.09, "share_of_its_oxygens_on_Hf": 0.64}, "Bi": {"effective_coordination_number": 3.52, "oxygen_bond_angstrom": 2.178, "share_of_its_oxygens_on_Si": 0.29, "share_of_its_oxygens_on_Hf": 0.71}}, "Si_O_Si_bridges": 45, "oxygens_on_one_Si": 6, "O_O_bonds": 0}, "structure_from_the_learned_potentials": {"cell_angstrom": [10.5, 10.5, 29.0], "elements": "O O Si O O O O Si Si O O Si O O O Si O O Si Si Si O O Si O O O Si O O Si Si O O O O O Si Si O O O Si Si O O Si O O Si O O O O O O O O O Si O Si Si O O O O Si Si O O Si O Hf O Hf O Hf Hf O O Hf Hf O O O O Hf O O O O O O O Hf O Hf O Hf O Hf O O Hf O O Hf O O O Hf O Hf O O O O O Hf O O O Hf O O O O Hf Hf O Hf Hf Hf O O O Hf O O O O O Hf O O O Bi Bi O B O O O O Bi O O O Bi B O B B", "tags": "01110100010100111001001000001100110001001010111011101010000110101111011111221112112122221122211211111212211122222222111112111212122112122221122211111111111111111111", "positions_angstrom": [[2.293, 9.936, 7.157], [8.082, 0.65, 9.507], [5.773, 0.355, 12.345], [3.085, 5.188, 10.972], [10.026, 10.475, 7.362], [7.165, 6.962, 13.126], [7.614, 9.796, 6.053], [3.198, 8.731, 6.563], [0.568, 2.601, 8.63], [5.078, 3.293, 12.331], [9.346, 1.275, 5.265], [3.786, 2.368, 12.071], [1.461, 1.271, 8.638], [9.196, 4.045, 5.397], [5.301, 5.297, 13.918], [6.006, 6.433, 9.766], [0.258, 3.745, 12.598], [6.15, 9.936, 8.209], [1.002, 10.329, 8.056], [7.79, 2.556, 13.174], [3.392, 6.002, 7.439], [3.493, 7.612, 7.715], [7.32, 4.133, 13.176], [0.441, 7.893, 5.762], [5.853, 1.203, 6.247], [0.282, 7.858, 7.404], [1.754, 5.787, 7.505], [6.083, 5.442, 6.704], [6.755, 7.652, 10.596], [5.868, 0.374, 10.734], [0.398, 6.431, 8.214], [9.341, 2.633, 6.186], [6.083, 5.223, 10.943], [3.461, 2.699, 10.487], [2.081, 8.043, 5.49], [0.166, 2.857, 7.088], [4.703, 9.292, 6.081], [3.02, 4.088, 9.732], [6.062, 10.117, 6.592], [10.09, 9.16, 5.181], [4.652, 7.233, 12.264], [6.029, 2.026, 8.708], [3.619, 6.739, 11.109], [9.2, 10.286, 5.957], [0.848, 9.562, 9.505], [1.514, 3.799, 9.21], [0.607, 10.005, 11.068], [9.614, 5.577, 7.619], [9.815, 0.478, 11.327], [5.911, 4.642, 12.506], [9.8, 2.571, 9.594], [6.267, 6.156, 8.147], [6.116, 9.329, 12.739], [4.55, 5.86, 6.238], [1.703, 0.35, 11.871], [10.116, 6.56, 5.25], [7.469, 5.895, 5.931], [5.995, 3.833, 6.708], [8.076, 2.392, 7.166], [6.496, 0.584, 9.302], [4.262, 0.876, 12.535], [9.087, 5.544, 6.042], [8.967, 1.551, 10.495], [3.85, 4.76, 8.408], [0.05, 8.584, 11.709], [2.29, 7.606, 11.242], [4.472, 6.954, 9.771], [0.721, 7.184, 11.261], [6.465, 2.39, 7.19], [8.282, 2.433, 11.634], [0.328, 6.607, 9.792], [6.213, 7.815, 12.167], [6.354, 9.051, 20.264], [6.726, 4.778, 18.294], [4.64, 0.468, 21.809], [8.132, 1.729, 23.388], [8.466, 9.446, 15.792], [1.119, 8.263, 19.224], [9.649, 10.302, 18.028], [6.378, 2.88, 23.817], [5.256, 5.827, 16.528], [5.809, 10.003, 18.459], [9.878, 4.315, 22.286], [0.331, 3.634, 19.699], [4.639, 5.717, 21.804], [9.885, 0.439, 23.762], [1.129, 0.473, 21.805], [4.634, 6.977, 23.386], [9.615, 1.375, 16.902], [6.307, 1.27, 19.497], [9.888, 8.13, 23.815], [8.135, 8.445, 22.002], [4.637, 8.444, 21.997], [1.08, 10.336, 18.888], [7.378, 4.456, 16.219], [4.633, 1.73, 23.388], [6.532, 3.886, 20.167], [4.13, 6.802, 19.862], [5.023, 3.646, 17.92], [7.014, 6.154, 14.982], [7.932, 9.221, 18.4], [1.13, 1.73, 23.387], [4.158, 0.598, 18.356], [1.129, 3.197, 21.996], [1.131, 6.98, 23.382], [8.147, 3.239, 18.278], [0.606, 3.349, 15.517], [9.184, 3.22, 16.343], [6.389, 0.439, 23.76], [4.632, 3.191, 21.994], [2.881, 5.688, 23.748], [9.885, 9.567, 22.289], [8.128, 5.723, 21.805], [2.88, 4.31, 22.283], [8.129, 3.196, 21.998], [1.124, 5.72, 21.802], [0.189, 8.566, 17.294], [2.76, 6.682, 18.168], [8.482, 6.158, 18.544], [7.898, 2.247, 19.981], [2.855, 8.34, 20.242], [2.882, 8.127, 23.814], [3.088, 4.969, 20.005], [4.302, 2.24, 19.331], [9.81, 8.667, 20.109], [6.383, 5.688, 23.761], [2.907, 1.965, 20.682], [6.382, 8.129, 23.819], [1.159, 1.77, 19.821], [6.388, 9.563, 22.291], [8.14, 0.472, 21.807], [1.695, 4.638, 18.531], [7.886, 7.82, 19.825], [6.381, 4.314, 22.288], [6.14, 6.447, 19.431], [9.88, 2.881, 23.815], [2.882, 0.438, 23.756], [8.134, 6.977, 23.39], [2.881, 2.879, 23.813], [4.772, 8.257, 18.235], [9.539, 1.144, 19.632], [1.134, 8.447, 21.992], [9.879, 5.689, 23.758], [2.885, 9.563, 22.288], [1.388, 5.192, 14.232], [10.203, 4.864, 17.387], [6.727, 1.313, 13.252], [0.84, 1.839, 13.371], [3.946, 7.515, 16.525], [2.366, 2.726, 18.369], [0.666, 4.94, 13.049], [6.527, 7.964, 15.736], [8.952, 6.492, 15.338], [8.746, 2.484, 14.459], [2.445, 4.695, 16.301], [10.045, 8.173, 15.229], [0.353, 6.097, 12.369], [0.318, 6.333, 19.052], [6.322, 10.16, 16.536], [4.488, 3.942, 15.804], [1.445, 4.393, 15.342], [2.697, 2.772, 13.197], [7.114, 9.192, 15.994], [9.787, 5.795, 18.3]]}, "structure_after_r2SCAN": {"cell_angstrom": [10.5, 10.5, 29.0], "elements": "O O Si O O O O Si Si O O Si O O O Si O O Si Si Si O O Si O O O Si O O Si Si O O O O O Si Si O O O Si Si O O Si O O Si O O O O O O O O O Si O Si Si O O O O Si Si O O Si O Hf O Hf O Hf Hf O O Hf Hf O O O O Hf O O O O O O O Hf O Hf O Hf O Hf O O Hf O O Hf O O O Hf O Hf O O O O O Hf O O O Hf O O O O Hf Hf O Hf Hf Hf O O O Hf O O O O O Hf O O O Bi Bi O B O O O O Bi O O O Bi B O B B", "tags": "01110100010100111001001000001100110001001010111011101010000110101111011111221112112122221122211211111212211122222222111112111212122112122221122211111111111111111111", "positions_angstrom": [[2.293, 9.936, 7.157], [8.148, 0.579, 9.351], [5.823, 0.237, 12.326], [3.132, 5.083, 10.984], [10.026, 10.475, 7.362], [7.208, 6.763, 12.929], [7.614, 9.796, 6.053], [3.198, 8.731, 6.563], [0.568, 2.601, 8.63], [5.212, 3.056, 12.047], [9.346, 1.275, 5.265], [3.834, 2.215, 11.93], [1.461, 1.271, 8.638], [9.196, 4.045, 5.397], [5.251, 5.063, 13.653], [5.953, 6.427, 9.724], [0.333, 3.61, 12.342], [6.15, 9.936, 8.209], [1.002, 10.329, 8.056], [7.799, 2.418, 12.995], [3.392, 6.002, 7.439], [3.493, 7.612, 7.715], [7.348, 4.013, 13.01], [0.441, 7.893, 5.762], [5.853, 1.203, 6.247], [0.282, 7.858, 7.404], [1.754, 5.787, 7.505], [6.083, 5.442, 6.704], [6.699, 7.639, 10.532], [6.032, 0.292, 10.735], [0.398, 6.431, 8.214], [9.341, 2.633, 6.186], [6.08, 5.146, 10.787], [3.434, 2.594, 10.375], [2.081, 8.043, 5.49], [0.166, 2.857, 7.088], [4.703, 9.292, 6.081], [3.027, 4.036, 9.704], [6.062, 10.117, 6.592], [10.09, 9.16, 5.181], [4.655, 7.182, 12.26], [6.029, 2.026, 8.708], [3.6, 6.653, 11.145], [9.2, 10.286, 5.957], [0.86, 9.5, 9.458], [1.51, 3.8, 9.199], [0.622, 9.905, 11.018], [9.614, 5.577, 7.619], [9.899, 0.486, 11.235], [5.923, 4.463, 12.274], [9.786, 2.587, 9.562], [6.267, 6.156, 8.147], [6.174, 9.218, 12.744], [4.55, 5.86, 6.238], [1.775, 0.112, 11.84], [10.116, 6.56, 5.25], [7.469, 5.895, 5.931], [5.995, 3.833, 6.708], [8.076, 2.392, 7.166], [6.544, 0.576, 9.274], [4.291, 0.72, 12.423], [9.087, 5.544, 6.042], [8.984, 1.48, 10.372], [3.85, 4.76, 8.408], [-0.024, 8.509, 11.643], [2.236, 7.452, 11.366], [4.405, 6.918, 9.783], [0.659, 7.093, 11.266], [6.465, 2.39, 7.19], [8.109, 2.28, 11.427], [0.328, 6.554, 9.784], [6.226, 7.72, 12.122], [6.46, 8.599, 19.775], [6.804, 4.341, 17.901], [4.754, -0.037, 21.314], [8.246, 1.225, 22.893], [8.536, 9.02, 15.307], [1.256, 7.86, 18.727], [9.757, 9.863, 17.527], [6.492, 2.376, 23.322], [5.405, 5.357, 16.235], [5.898, 9.586, 17.99], [9.992, 3.81, 21.791], [0.408, 3.195, 19.257], [4.754, 5.213, 21.308], [9.999, -0.066, 23.267], [1.243, -0.032, 21.31], [4.748, 6.472, 22.89], [9.743, 0.978, 16.439], [6.455, 0.804, 19.033], [10.002, 7.626, 23.32], [8.25, 7.941, 21.507], [4.751, 7.94, 21.502], [1.204, 9.912, 18.378], [7.468, 3.987, 15.849], [4.747, 1.225, 22.893], [6.573, 3.369, 19.71], [4.253, 6.42, 19.417], [5.152, 3.134, 17.489], [7.121, 5.737, 14.689], [8.029, 8.8, 17.899], [1.244, 1.226, 22.892], [4.258, 0.183, 17.959], [1.243, 2.692, 21.5], [1.246, 6.476, 22.887], [8.298, 2.855, 17.901], [0.801, 3.003, 15.212], [9.308, 2.87, 16.039], [6.503, -0.065, 23.265], [4.746, 2.687, 21.498], [2.996, 5.183, 23.252], [9.999, 9.062, 21.794], [8.242, 5.218, 21.31], [2.995, 3.806, 21.788], [8.244, 2.691, 21.502], [1.238, 5.216, 21.307], [0.296, 8.14, 16.801], [2.829, 6.318, 17.76], [8.577, 5.74, 18.094], [8.036, 1.771, 19.536], [2.977, 7.971, 19.775], [2.996, 7.623, 23.318], [3.222, 4.538, 19.543], [4.465, 1.806, 18.962], [9.919, 8.29, 19.608], [6.497, 5.183, 23.266], [3.005, 1.513, 20.24], [6.496, 7.625, 23.324], [1.283, 1.323, 19.336], [6.502, 9.058, 21.796], [8.254, -0.032, 21.311], [1.804, 4.227, 18.142], [8.015, 7.413, 19.325], [6.495, 3.81, 21.792], [6.246, 6.005, 19.018], [9.994, 2.377, 23.32], [2.996, -0.066, 23.26], [8.248, 6.473, 22.894], [2.995, 2.374, 23.318], [4.872, 7.83, 17.8], [9.646, 0.685, 19.132], [1.249, 7.942, 21.496], [9.993, 5.184, 23.262], [3.0, 9.058, 21.793], [1.364, 5.022, 14.059], [10.335, 4.495, 16.966], [6.729, 1.216, 13.268], [0.878, 1.724, 13.233], [4.098, 7.039, 16.08], [2.475, 2.326, 17.948], [0.624, 4.793, 12.885], [6.594, 7.539, 15.45], [9.044, 6.042, 14.999], [8.944, 2.308, 14.093], [2.636, 4.343, 15.943], [10.119, 7.731, 14.752], [0.19, 5.992, 12.327], [0.402, 5.946, 18.647], [6.398, 9.787, 16.07], [4.61, 3.476, 15.414], [1.579, 4.106, 15.054], [2.802, 2.665, 13.088], [7.191, 8.789, 15.575], [9.893, 5.411, 17.88]]}, "run_times": ["melt and quench of 2 cells with the learned potential PET-MAD, 64 runs (164 atoms): 2,165 to 8,249 s each on 4 vCPUs (AMD EPYC, Intel Xeon).", "r²SCAN relaxation, 128 runs (164 atoms): 113 to 926 s each on 16 vCPUs (AMD EPYC, Intel Xeon).", "HSE06 single point, 4 runs (164 atoms): 850 to 1,168 s each on 16 vCPUs (Intel Xeon)."]}